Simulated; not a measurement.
{"title": "On HfF₄(-111), one Hf atom takes 3 H in exchange for the surface's halide", "sort": "ligand exchange", "process": "A model of a step in thermal atomic layer etching. Materials and reagents are varied systematically, so this pair needn't be a known or workable etch.", "surface": "HfF₄(-111). The reacting atom is one of the top Hf atoms, chosen for its low coordination. It starts with 6 F as neighbours, of which 2 F are terminal.", "notation": "Each energy is that of its equation's right side less the left, so it's negative where energy is released. What isn't in square brackets is a gas.", "series": [{"series": "On fluorides and fluorinated surfaces, a metal atom takes 3 H in exchange for the surface's halide", "what_changes": "the surface", "here": "HfF₄(-111)"}, {"series": "On surfaces of HfF₄, a metal atom takes 3 H in exchange for the surface's halide", "what_changes": "the face or the site", "here": "HfF₄(-111)"}, {"series": "On HfF₄(-111), one Hf atom takes 3 of an anionic ligand in exchange for the surface's halide", "what_changes": "the ligand", "here": "H"}, {"series": "On HfF₄(-111), one Hf atom takes one H after another", "what_changes": "their number", "here": 3}], "method": {"slab": "The slab was cut from the crystal, at r²SCAN+rVV10's lattice, as a stoichiometric and nonpolar one whose ending the learned potential PET-MAD chose. Both its sides were relaxed in r²SCAN+rVV10 before its lowest atoms were held. For this record DFT relaxed all but the 69 held atoms of the slab's 195 (Hf₃₉F₁₅₆), in a periodic cell of 12.51 by 15.25 Å at 111° (1.78 nm²) that is 35 Å high.", "dft": "Plane-wave PAW DFT in our DFT code, with a cutoff of 570 eV (around which the plane waves fade out), the Γ point alone, Gaussian smearing of 0.02 eV and a dipole correction. Each gas is one molecule in a box, at the same cutoff. Structures were converged on r²SCAN+rVV10's own forces, to 0.03 eV/Å unless a doubt says otherwise, by our optimiser, in which a learned potential only chooses the next point. Each energy is then a single point with a search for lower electronic states, magnetic ones included. The values in HSE06-D3(BJ), rev-vdW-DF2, RPBE and ωB97M-V are such single points on r²SCAN+rVV10's structures, and not those methods' own minima or saddles. RPBE has no dispersion term, so can put a state that dispersion binds, as it does a large adsorbed molecule, far too high.", "search": "Each changed surface was searched with the potential PET-MAD-S 1.6, learned from r²SCAN without spin, with D3(BJ) added, in 480 to 624 relaxations from random starts, short hot dynamics, ligands placed anew and hops of anions. Only forms in which every ligand is whole and bonded to the reacting atom, and no other metal atom has moved by over 1.6 Å, were counted. Those counts include a deeper search, from new starts and with more moves of anions, for the surface with 2 H on its Hf atom and 2 F fewer, the surface with 3 H on its Hf atom and 3 F fewer and the surface without its Hf atom and 4 F. The vacancy was also searched without the limit on moves, which gained 0.1 eV at most. Molecules' shapes and spins were searched with the learned potential OrbMol-v2. DFT relaxed the lowest one or few of each, and its own lowest is given. A lower form may exist.", "crystal": "The bulk crystal is HfF₄ in the space group C2/c, relaxed in r²SCAN+rVV10, with a 3×3×4 mesh of k-points."}, "known_errors": ["This sort missed our check against the temperatures at which chlorosilanes and TiCl₄ begin to etch fluoride powders, which tests only an order. Over 17 cases, the energy of an atom's whole removal from one flat face in r²SCAN+rVV10 put 28 of 38 like pairs (74%) in the measured order, where the mark was 75% and chance gives 50%. Those cases rest on seven slabs, and no other ligand or sort of surface was tested.", "A search with twice the effort and another seed led DFT to a form of one of the changed surfaces over 0.1 eV lower in 11 of 46 repeated cases (by up to 1.33 eV). Those repeats were made without any deeper search. On halides, slabs with 1.5 to 2.1 times the atoms changed 12 cases' energies by 0.076 eV on average (2.1% of their mean size), and by at most 0.22. VASP, on the same structures and where it found the same total moments, changed 26 cases' energies by 0.035 eV on average (1.3% of their mean size), and by at most 0.18. A finer k-mesh changed 24 cases' energies by 0.007 eV on average (0.2% of their mean size), and by at most 0.08.", "With two or more ligands on the atom, one search alone can miss a far lower form. ", "Molecules and crystals passed our check of the changes between like cases, against measured or tabulated enthalpies, which include the vibrations that these energies lack. r²SCAN+rVV10's mean errors, with their shares of the enthalpies' mean size, were 0.17 eV (5%) for 19 sublimations of halides, 0.10 eV (9%) for 13 gaseous dimers and adducts, 0.31 eV (33%) for 9 gas reactions that each exchange two to four F for Cl (half of it from InF₃ alone) and 0.33 eV (35%) for 4 reactions that form gaseous acetylacetonates. In the first two groups its values mostly lie above the enthalpies. On r²SCAN+rVV10's structures the four shares were 4, 8, 50 and 52% in HSE06-D3(BJ); 11, 10, 39 and 46% in rev-vdW-DF2; 43, 42, 41 and 53% in RPBE; 4, 5, 35 and 24% in ωB97M-V.", "Energies are electronic ones, extrapolated to no smearing, with no zero-point, thermal or entropy terms and no spin–orbit coupling. They hold for this slab and coverage, and the slab's size wasn't varied for this case.", "These are differences between minima. No barrier was calculated, nor any decomposition of the ligands, and each gas is the one written molecule, though some would condense or form larger ones."], "values": [{"quantity": "energy to take up the last ligand from its acid", "definition": "[the surface with 2 H on its Hf atom and 2 F fewer] + H₂ → [the surface with 3 H on its Hf atom and 3 F fewer] + HF", "eV": {"r²SCAN+rVV10": 2.08, "HSE06-D3(BJ)": 1.79, "rev-vdW-DF2": 1.92, "RPBE": 1.66, "ωB97M-V": 1.99}, "agreement": "The 4 methods with dispersion agree on the sign, and span 0.29 eV, or 14% of r²SCAN+rVV10's value. RPBE, without dispersion, has the same sign as r²SCAN+rVV10."}, {"quantity": "energy for the atom to leave with its ligands", "definition": "[the surface with 3 H on its Hf atom and 3 F fewer] → [the surface without its Hf atom and 4 F] + HfH₃F", "eV": {"r²SCAN+rVV10": 3.6, "HSE06-D3(BJ)": 3.57, "rev-vdW-DF2": 3.22, "RPBE": 2.26, "ωB97M-V": 3.36}, "agreement": "The 4 methods with dispersion agree on the sign, and span 0.38 eV, or 11% of r²SCAN+rVV10's value. RPBE, without dispersion, has the same sign as r²SCAN+rVV10."}, {"quantity": "energy for the atom to leave as its plain halide", "definition": "[the starting surface] → [the surface without its Hf atom and 4 F] + HfF₄", "eV": {"r²SCAN+rVV10": 2.96, "HSE06-D3(BJ)": 2.79, "rev-vdW-DF2": 2.35, "RPBE": 1.16, "ωB97M-V": 2.95}, "agreement": "The 4 methods with dispersion agree on the sign, and span 0.61 eV, or 21% of r²SCAN+rVV10's value. RPBE, without dispersion, has the same sign as r²SCAN+rVV10."}, {"quantity": "energy of the whole removal from this site", "definition": "[the starting surface] + 3 H₂ → [the surface without its Hf atom and 4 F] + HfH₃F + 3 HF", "eV": {"r²SCAN+rVV10": 9.95, "HSE06-D3(BJ)": 9.18, "rev-vdW-DF2": 9.17, "RPBE": 7.64, "ωB97M-V": 9.49}, "agreement": "The 4 methods with dispersion agree on the sign, and span 0.78 eV, or 8% of r²SCAN+rVV10's value. RPBE, without dispersion, has the same sign as r²SCAN+rVV10."}, {"quantity": "energy of the whole removal from the bulk crystal", "definition": "[one Hf atom's share of the bulk crystal] + 3 H₂ → HfH₃F + 3 HF", "eV": {"r²SCAN+rVV10": 9.72, "HSE06-D3(BJ)": 8.77, "rev-vdW-DF2": 8.8, "RPBE": 6.97, "ωB97M-V": 9.31}, "agreement": "The 4 methods with dispersion agree on the sign, and span 0.95 eV, or 10% of r²SCAN+rVV10's value. RPBE, without dispersion, has the same sign as r²SCAN+rVV10."}, {"quantity": "energy to take up the last ligand from another reagent", "definition": "[the surface with 2 H on its Hf atom and 2 F fewer] + SiH₄ → [the surface with 3 H on its Hf atom and 3 F fewer] + SiH₃F", "eV": {"r²SCAN+rVV10": 0.92, "HSE06-D3(BJ)": 0.79, "rev-vdW-DF2": 0.82, "RPBE": 0.69, "ωB97M-V": 0.88}, "agreement": "The 4 methods with dispersion agree on the sign, and span 0.13 eV, or 14% of r²SCAN+rVV10's value. RPBE, without dispersion, has the same sign as r²SCAN+rVV10."}, {"quantity": "energy of the whole removal from this site by that reagent", "definition": "[the starting surface] + 3 SiH₄ → [the surface without its Hf atom and 4 F] + HfH₃F + 3 SiH₃F", "eV": {"r²SCAN+rVV10": 6.48, "HSE06-D3(BJ)": 6.19, "rev-vdW-DF2": 5.87, "RPBE": 4.72, "ωB97M-V": 6.18}, "agreement": "The 4 methods with dispersion agree on the sign, and span 0.61 eV, or 9% of r²SCAN+rVV10's value. RPBE, without dispersion, has the same sign as r²SCAN+rVV10."}], "notes": ["In the search for the surface with 2 H on its Hf atom and 2 F fewer, the learned potential met a form 3.26 eV below its own lowest, in which a ligand broke up or bonded to another atom than a metal's, and which DFT didn't calculate. That potential is unreliable where electrons pass to such a metal: it put a hydride on ZrF₄ 2.2 eV lower with its H moved to an F, which in r²SCAN+rVV10 is 2.7 eV higher.", "With 2 H, a form with a ligand on a neighbouring atom may lie lower.", "With 2 H, 1 H lies under the surface, and no way there was calculated. So that state's energy isn't that of binding on top.", "In the search for the surface with 3 H on its Hf atom and 3 F fewer, the learned potential met a form 3.43 eV below its own lowest, in which a ligand broke up or bonded to another atom than a metal's, and which DFT didn't calculate. That potential is unreliable where electrons pass to such a metal: it put a hydride on ZrF₄ 2.2 eV lower with its H moved to an F, which in r²SCAN+rVV10 is 2.7 eV higher.", "With 3 H, a form with a ligand on a neighbouring atom may lie lower.", "With 3 H, 1 H lies under the surface, and no way there was calculated. So that state's energy isn't that of binding on top."], "states": {"about": "All of these are r²SCAN+rVV10's, unless a key names another method. An atom's number is its place in the cell, and a bonded neighbour is any atom within about 1.3 times the sum of the covalent radii. A slab's gap and edges are those of the whole thin slab at its k-points, surface states and underside included, so they aren't the material's own. Where a molecule has no bound empty level, its LUMO is a state of its box. The dipole is the whole cell's, and is positive where its positive end is on top. Numbers differ from state to state. Positions are those of the reacting atom, its ligands and their bonded neighbours, or of the atoms around a vacancy, with the vacuum along +z.", "each": [{"state": "the starting surface", "formula": "Hf₃₉F₁₅₆", "bonded_neighbours_Å": {"Hf13": "F174 1.88, F175 1.88, F153 2.07, F76 2.08, F77 2.09, F82 2.13"}, "bonds_that_tie_it_to_the_surface_Å": {"Hf13": [2.07, 2.08, 2.09, 2.13]}, "bader_charges_e": {"Hf13": 2.89}, "gap_eV": {"r²SCAN+rVV10": 6.02, "HSE06-D3(BJ)": 7.61}, "band_edges_from_the_vacuum_eV": {"r²SCAN+rVV10": {"highest_filled": -10.51, "lowest_empty": -4.49}, "HSE06-D3(BJ)": {"highest_filled": -11.7, "lowest_empty": -4.09}}, "dipole_e_Å": -0.11, "positions_Å": "Hf13 6.33 10.29 19.48; F76 5.63 12.05 18.63; F77 7.32 10.35 17.64; F82 4.81 9.64 18.13; F153 6.89 8.31 19.21; F174 7.81 11.00 20.38; F175 5.08 10.06 20.86"}, {"state": "the surface with 2 H on its Hf atom and 2 F fewer", "formula": "Hf₃₉H₂F₁₅₄", "other_starts_relaxed_by_dft_lie_higher_by_eV": [0.03, 0.16, 0.21, 0.21, 0.23], "bonded_neighbours_Å": {"Hf13": "F178 1.88, F173 1.89, F76 2.09, F172 2.12, F151 2.22, H194 1.92, H195 2.18"}, "bonds_that_tie_it_to_the_surface_Å": {"Hf13": [2.09, 2.12, 2.22]}, "ligands'_bonds_to_metal_atoms_Å": ["H: H194–Hf13 1.92, H194–Hf33 1.85", "H: H195–Hf9 2.00, H195–Hf13 2.18"], "rise_from_its_starting_place_Å": -0.33, "bader_charges_e": {"Hf13": 2.76, "H194": -0.53, "H195": -0.56, "sum over the ligands": -1.09}, "gap_eV": {"r²SCAN+rVV10": 4.42, "HSE06-D3(BJ)": 5.52}, "dipole_e_Å": -0.14}, {"state": "the surface with 3 H on its Hf atom and 3 F fewer", "formula": "Hf₃₉H₃F₁₅₃", "other_starts_relaxed_by_dft_lie_higher_by_eV": [0.08, 0.16, 0.17, 0.25, 0.34], "bonded_neighbours_Å": {"Hf13": "F177 1.89, F172 1.89, F76 2.09, F151 2.27, H194 1.92, H195 2.00, H193 2.10"}, "bonds_that_tie_it_to_the_surface_Å": {"Hf13": [2.09, 2.27]}, "ligands'_bonds_to_metal_atoms_Å": ["H: H193–Hf9 1.96, H193–Hf13 2.10", "H: H194–Hf13 1.92, H194–Hf33 1.86", "H: H195–Hf9 1.97, H195–Hf13 2.00"], "rise_from_its_starting_place_Å": -0.37, "bader_charges_e": {"Hf13": 2.67, "H193": -0.55, "H194": -0.54, "H195": -0.55, "sum over the ligands": -1.63}, "gap_eV": {"r²SCAN+rVV10": 4.3, "HSE06-D3(BJ)": 5.35}, "band_edges_from_the_vacuum_eV": {"r²SCAN+rVV10": {"highest_filled": -8.83, "lowest_empty": -4.54}, "HSE06-D3(BJ)": {"highest_filled": -9.48, "lowest_empty": -4.13}}, "dipole_e_Å": -0.13, "positions_Å": "Hf9 4.86 13.02 17.03; Hf13 5.81 10.46 19.11; Hf33 4.11 8.70 16.54; F76 7.30 10.75 17.68; F151 6.85 8.46 18.84; F172 4.15 10.67 20.01; F177 6.95 10.67 20.59; H193 4.85 11.08 17.33; H194 4.74 9.12 18.24; H195 5.61 12.42 18.75"}, {"state": "H₂", "formula": "H₂", "bonded_neighbours_Å": {"H1": "H2 0.74"}, "bader_charges_e": {"H1": 0.0, "H2": 0.0}}, {"state": "HF", "formula": "HF", "bonded_neighbours_Å": {"H1": "F2 0.92"}, "bader_charges_e": {"H1": 0.72, "F2": -0.72}}, {"state": "the surface without its Hf atom and 4 F", "formula": "Hf₃₈F₁₅₂", "other_starts_relaxed_by_dft_lie_higher_by_eV": [0.0, 0.03, 0.03, 0.12], "bonded_neighbours_Å": {"F170": "Hf32 2.03, Hf9 2.42", "F75": "Hf35 2.17, Hf11 2.18", "Hf9": "8 F at 1.87 to 2.57", "Hf35": "F174 1.87, F149 2.04, F161 2.04, F155 2.13, F139 2.15, F75 2.17, F152 2.21", "Hf32": "F170 2.03, F152 2.04, F79 2.04, F80 2.07, F73 2.10, F154 2.11, F142 2.14", "F149": "Hf35 2.04, Hf20 2.21", "Hf20": "8 F at 1.90 to 2.27"}, "gap_eV": {"r²SCAN+rVV10": 6.05, "HSE06-D3(BJ)": 7.62}, "dipole_e_Å": 0.03, "positions_Å": "Hf9 4.80 12.93 17.19; Hf20 10.87 8.55 17.15; Hf32 4.08 8.89 16.50; Hf35 7.25 6.85 17.81; F75 7.18 8.93 17.17; F149 9.14 7.55 18.10; F170 4.79 10.53 17.47"}, {"state": "HfH₃F", "formula": "HfH₃F", "bonded_neighbours_Å": {"Hf1": "H2 1.83, H4 1.83, H3 1.83, F5 1.86"}, "bader_charges_e": {"Hf1": 2.34, "H2": -0.56, "H3": -0.56, "H4": -0.56, "F5": -0.68}, "homo_lumo_gap_eV": {"r²SCAN+rVV10": 4.92, "HSE06-D3(BJ)": 5.87}, "positions_Å": "Hf1 7.86 8.14 8.00; H2 6.52 8.11 9.23; H3 7.60 9.48 6.78; H4 8.03 6.52 7.17; F5 9.46 8.49 8.90"}, {"state": "HfF₄", "formula": "HfF₄", "bonded_neighbours_Å": {"Hf1": "F5 1.89, F2 1.89, F4 1.89, F3 1.89"}, "bader_charges_e": {"Hf1": 2.78, "F5": -0.69}}, {"state": "SiH₄", "formula": "SiH₄", "bonded_neighbours_Å": {"Si1": "H2 1.48, H4 1.48, H3 1.48, H5 1.48"}, "bader_charges_e": {"Si1": 2.77, "H5": -0.69}}, {"state": "SiH₃F", "formula": "SiH₃F", "bonded_neighbours_Å": {"Si1": "H3 1.48, H2 1.48, H4 1.48, F5 1.60"}, "bader_charges_e": {"Si1": 2.96, "H4": -0.7, "F5": -0.87}}]}, "run_times": ["r²SCAN+rVV10 relaxation in our DFT code, with the learned potential PET-MAD choosing the steps, 23 runs (190 to 195 atoms): 114 to 1,067 s each on 16 vCPUs (AMD EPYC, Intel Xeon, Intel Xeon 6975P-C, Intel Xeon Platinum 8488C).", "r²SCAN+rVV10 single point in our DFT code, with a search for lower electronic states, 23 runs (190 to 195 atoms): 248 to 591 s each on 16 vCPUs (AMD EPYC, AMD EPYC 9755, Intel Xeon).", "search for low forms with the learned potential PET-MAD and D3(BJ), 10 runs (190 to 195 atoms): 3,217 to 8,924 s each on 16 vCPUs (AMD EPYC, Intel Xeon).", "rev-vdW-DF2 single point in our DFT code, with a search for lower electronic states, 5 runs (190 to 195 atoms): 109 to 279 s each on 16 vCPUs (AMD EPYC, AMD EPYC 9755, Intel Xeon).", "RPBE single point in our DFT code, with a search for lower electronic states, 5 runs (190 to 195 atoms): 110 to 234 s each on 16 vCPUs (AMD EPYC, Intel Xeon).", "HSE06-D3(BJ) single point in our DFT code, with a search for lower electronic states (195 atoms): 31 s on one H200.", "ωB97M-V single point in our DFT code, with a search for lower electronic states (195 atoms): 111 s on one H200.", "HSE06-D3(BJ) single point in our DFT code, with a search for lower electronic states, 4 runs (190 to 195 atoms): 33 to 38 s each on one H100.", "ωB97M-V single point in our DFT code, with a search for lower electronic states, 4 runs (190 to 195 atoms): 108 to 123 s each on one H100.", "search for a molecule's low forms with the learned potential OrbMol-v2, 6 runs (2 to 5 atoms): 13 to 20 s each on 8 vCPUs (AMD EPYC, Intel Xeon).", "r²SCAN+rVV10 relaxation of a molecule in our DFT code, with the learned potential OrbMol-v2 choosing the steps, 6 runs (2 to 5 atoms): 10 to 37 s each on 16 vCPUs (AMD EPYC).", "r²SCAN+rVV10 single point of a molecule in our DFT code, with a search for lower electronic states, 6 runs (2 to 5 atoms): 32 to 119 s each on 8 vCPUs (AMD EPYC).", "rev-vdW-DF2 single point of a molecule in our DFT code, with a search for lower electronic states, 6 runs (2 to 5 atoms): 16 to 40 s each on 8 vCPUs (AMD EPYC).", "RPBE single point of a molecule in our DFT code, with a search for lower electronic states, 6 runs (2 to 5 atoms): 8 to 20 s each on 8 vCPUs (AMD EPYC).", "HSE06-D3(BJ) single point of a molecule in our DFT code, with a search for lower electronic states, 5 runs (2 to 5 atoms): 19 to 42 s each on 8 vCPUs (AMD EPYC).", "ωB97M-V single point of a molecule in our DFT code, with a search for lower electronic states, 4 runs (2 to 5 atoms): 66 to 215 s each on 8 vCPUs (AMD EPYC).", "a run of our DFT code that needed more memory (5 atoms): 113 s on 8 vCPUs (AMD EPYC).", "ωB97M-V single point of a molecule in our DFT code, with a search for lower electronic states (5 atoms): 19 s on one H200.", "HSE06-D3(BJ) single point of a molecule in our DFT code, with a search for lower electronic states (5 atoms): 11 s on one H200.", "ωB97M-V single point of a molecule in our DFT code, with a search for lower electronic states (5 atoms): 17 s on one H100.", "r²SCAN+rVV10 single point of the bulk crystal in our DFT code, with a search for lower electronic states (30 atoms): 32 s on 16 vCPUs (AMD EPYC).", "rev-vdW-DF2 single point of the bulk crystal in our DFT code, with a search for lower electronic states (30 atoms): 13 s on 16 vCPUs (AMD EPYC).", "RPBE single point of the bulk crystal in our DFT code, with a search for lower electronic states (30 atoms): 12 s on 16 vCPUs (AMD EPYC).", "HSE06-D3(BJ) single point of the bulk crystal in our DFT code, with a search for lower electronic states (30 atoms): 26 s on one H200.", "ωB97M-V single point of the bulk crystal in our DFT code, with a search for lower electronic states (30 atoms): 43 s on one H200."]}